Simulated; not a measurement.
{"formula": "CsNbBr6", "space_group": "C2/c", "property": "effective masses", "method": {"name": "r²SCAN+rVV10 without spin–orbit coupling or phonons, as the bare bands' conductivity masses, averaged over each edge's carriers at 300 K", "program": "The DFT code and BoltzTraP2 26.3.1"}, "notes": ["A carrier's mass is the harmonic mean over directions.", "The distance to the next band is the least at one k-point, among the states within 0.1 eV of the edge.", "Coordinates of k are in the reciprocal axes of the conventional cell.", "The remaining notes are on the crystal's structure and ground state.", "The gap of a halide in r²SCAN+rVV10 is typically 25 to 35% too narrow, by our tests."], "caution": "Some of these results are doubtful; see the notes after them.", "structure": {"cell": {"a": 12.639, "b": 6.553, "c": 12.782, "beta": 101.41}, "sites": [["Cs", "4e", 0, 0.0955, 0.25], ["Nb", "4c", 0.25, 0.25, 0], ["Br", "8f", 0.0762, 0.4002, 0.8956], ["Br", "8f", 0.1486, 0.0655, 0.5365], ["Br", "8f", 0.2136, 0.4148, 0.1684]], "relaxed_in": "r²SCAN+rVV10", "starting_structure": "a calculated one from the Alexandria database"}, "values": {"electron_mass_mₑ": 3.3, "electron_masses_by_direction_mₑ": {"along b": 2.7, "at 4° from c": 3.3, "at 4° from the normal to the bc plane": 4.4}, "electron_density_of_states_mass_mₑ": 5.1, "effective_density_of_conduction_states_at_300_K_per_cm3": 2.9e+20, "conduction_bottom_at": "zone-boundary point k = (0.5, 0.5, −0.5)", "distance_to_the_next_conduction_band_eV": 0.0, "hole_mass_mₑ": 3.4, "hole_masses_by_direction_mₑ": {"along a": 1.8, "along b": 5.3, "normal to the ab plane": 7.5}, "hole_density_of_states_mass_mₑ": 8.6, "effective_density_of_valence_states_at_300_K_per_cm3": 6.3e+20, "valence_top_at": "Γ", "distance_to_the_next_valence_band_eV": 0.0}, "ground_state": {"method": "r²SCAN+rVV10", "program": "dft", "energy_above_hull_meV_per_atom": 0, "magnetic_order": "none"}, "notes_on_the_results": {"on_the_method": {"known_error": "We have no test on bands as narrow as its electrons' and holes', whose masses depend strongly on the functional, and whose real carriers often hop as small polarons."}}, "run_times": {"this_property": ["r²SCAN+rVV10 single point with band energies, 6 runs (16 atoms, 24 k-points): from 10 s (bands at 36 k-points) to 59 s (bands at 320 k-points) on 16 vCPUs (Intel Xeon), summing to 3.4 min.", "r²SCAN+rVV10 single point with band energies (16 atoms, 24 k-points, bands at 1 k-point): 13 s on 4 vCPUs (Intel Xeon).", "BoltzTraP2, band interpolation and Boltzmann transport (16 atoms, 15 bands, 721 irreducible k-points): 21 s on 4 vCPUs (AMD EPYC).", "Together these used 56 vCPU-minutes."]}}